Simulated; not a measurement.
{"formula": "LaV2O6(IO3)", "space_group": "Pbcm", "property": "point defect", "of": {"defect": "La vacancy"}, "method": {"name": "r²SCAN supercell at one k-point, searched from several starting structures in PBEsol, corrected for its size, and set against HSE06's band edges", "program": "VASP 6.6.1, with our DFT code for the band edges and the permittivity, and pydefect 0.10.1 for the correction"}, "notes": ["Charges from +3 to −3 were calculated, in a supercell of 104 atoms whose images lie 10.2 Å apart. There, at one mean-value k-point, away from Γ, VASP relaxed 67 defect structures with PBEsol, and then, with r²SCAN, the best at each charge that the defect held. A relaxation stops, often at its first step in the second functional, once it is predicted to gain under 4 meV more in the first or 8 meV in the second, and that gain is counted. One that runs out of steps may have up to 50 meV left. The size correction (after Kumagai and Oba) uses a static permittivity of 12 to 22 by axis.", "Each charge's spin was chosen at a k-point that splits degenerate levels, and in PBEsol unless another came close there, so a higher one may be the true one. Only the nearest neighbours are listed, so longer bonds may be left out.", "The remaining notes are on the crystal's structure and ground state.", "In our tests on thirteen oxides of pentavalent V, the gap in r²SCAN was from 13% narrower than the measured one to 30% wider, and more often wider."], "caution": "Some of these results are doubtful; see the notes after them.", "values": {"stable_charges": null, "transition_levels": null, "formation_energy_with_fermi_level_at_valence_band_top_eV": null, "formation_energy_with_fermi_level_in_mid_gap_eV": null}, "structure": {"cell": {"a": 7.105, "b": 14.63, "c": 7.285}, "sites": [["La", "4d", 0.1521, 0.0485, 0.25], ["V", "4c", 0.4726, 0.25, 0], ["V", "4d", 0.1789, 0.7711, 0.25], ["I", "4d", 0.2961, 0.4421, 0.25], ["O", "4c", 0.7442, 0.25, 0], ["O", "4d", 0.0095, 0.6951, 0.25], ["O", "4d", 0.0833, 0.8735, 0.25], ["O", "4d", 0.4619, 0.7768, 0.25], ["O", "4d", 0.4773, 0.9953, 0.25], ["O", "8e", 0.1761, 0.5082, 0.0718], ["O", "8e", 0.3404, 0.1591, 0.0416]], "relaxed_in": "r²SCAN", "starting_structure": "a measured one from the Crystallography Open Database"}, "ground_state": {"method": "r²SCAN", "program": "our DFT code", "energy_above_hull_meV_per_atom": 0, "magnetic_order": "none"}, "notes_on_the_results": {"notes": ["The band edges are HSE06's, by our DFT code, 4.0 eV apart. Aligned by the mean electrostatic potential, HSE06's valence-band top lies 0.61 eV below r²SCAN's, and its conduction-band bottom 0.55 eV above r²SCAN's, whose gap is 2.80 eV with the supercell's settings. These values leave out spin–orbit coupling, which hardly changes the ground state's gap. Unless it is said below, a deep level stays put while those edges move, so its depth changes by that edge's shift.", "The defect's levels aren't settled, since at a charge of +2 a run didn't finish or didn't settle.", "The study goes on without counting those runs of the defect, so none of the numbers below is settled. As the Fermi level rises through the gap, the defect's charge goes from +3 to +1, then −3. (+3/+1) isn't settled: at a charge of +2, a state that holds its electron may be missing. Whatever that state's energy, the charges +3 and +1 cross 0.55 eV above the valence-band top and 3.41 eV below the conduction-band bottom. The charge of +1 may not be stable at all, since the state at a charge of +2 may lie lower. (+1/−3) lies 1.76 eV above the valence-band top and 2.19 eV below the conduction-band bottom. It takes more than one electron at once (negative U), and there the charge 0 lies 0.24 eV higher, −1 lies 0.32 eV higher and −2 lies 0.16 eV higher with its hole self-trapped (and its self-interaction taken out).", "At a charge of −3, its 9 nearest O (at first 2.43 to 2.73 Å away) move by up to 0.3 Å outwards. At a charge of +1, with two unpaired electrons and 97% of the atoms' spin on two O, one O atom nearby moves 1.5 Å, and then has 1 O at 1.22 Å. At a charge of +3, its 9 nearest O (at first 2.43 to 2.73 Å away) move by up to 0.5 Å outwards.", "Formation energy, not settled: 3.18 eV with the Fermi level in mid-gap (0.97 eV at the valence-band top and −2.76 eV at the conduction-band bottom), with a chemical potential, counted from the element at 0 K, of −11.05 eV for La, in equilibrium with solid LaVO₄ from the Materials Project and solid V₂O₅ from our own calculations. By these energies the crystal can't form from I₂ and O₂ at 1000 K and 1 bar (−1.06 eV for I and −1.10 eV for O), so the growth that needs the least of those gases is taken, whether or not it is the best. Where the energy is below zero, the defect would form until it had moved the Fermi level.", "At a charge of 0 the defect can capture a hole from the valence-band top, which frees 2.00 eV. Its luminescence isn't settled, since its levels aren't, so these numbers are only for information. The atoms then move, by 5.2 amu^½ Å in mass-weighted distance, and give 1.23 eV to phonons, so the emission peaks at 0.77 eV. Of that relaxation, 0.24 eV is the correction for the cell's size, mostly for the ions' polarisation beyond it. The motion and its forces are only those within the cell. By the forces that set off that motion, the phonons' mean energy is 35 meV, and so the Huang–Rhys factor is 35. That makes the band 0.49 eV wide at half its height in the cold, and 0.64 eV at 300 K. The two states' parabolas cross 0.12 eV up, which is the classical barrier to capture without light. Any error in HSE06's gap passes into these energies. This capture is at the level (+1/0), 2.00 eV above the valence-band top and 1.96 eV below the conduction-band bottom. That isn't among the levels above, since the state at a charge of 0 misses being stable by 0.24 eV where it comes nearest. In that state, with one unpaired electron and 85% of the atoms' spin on two O, one O atom nearby moves 1.8 Å, and then has 1 O at 1.26 Å.", "At a charge of +2 and −1 at least one starting structure didn't settle, or rearranged the whole cell, and is left out. At a charge of −1 or above, the vacancy's holes can bond the anions around it in many ways. So further starting structures brought those anions together, or moved one towards the empty site. The most promising new structures, if any, were also relaxed in r²SCAN, and count where it finds them clearly lower. A still lower one isn't ruled out.", "These further numbers aren't settled. A state at a charge of +2 isn't counted, since this method can't put a further, loosely held hole on the same footing as the trapped first one. If it is counted, then by r²SCAN's own states, at +3, +2, +1, 0, −1, −2 and −3, without the trapped one, the metastable (+3/+2) lies 0.82 eV above the valence-band top. A carrier in a wide orbital is counted from its band edge there, and moves with it from r²SCAN to HSE06. The energy of so spread a hole depends on the cell. At its one k-point, the perfect crystal's highest filled level lies 0.02 eV below the valence-band top."], "on_the_method": {"known_error": "This sort of defect wasn't checked systematically, but donors' levels deeper than 0.1 eV were 0.4 eV from measured ones on average, and anion vacancies' 0.6 eV; formation energies were 0.5 eV off for Schottky and Frenkel pairs, nearly all in halides, and a like calculation of neutral oxygen vacancies was 0.8 eV off."}}, "run_times": {"this_property": ["Our DFT code, r²SCAN single point (52 atoms, 18 k-points): 28 s on 4 vCPUs (AMD EPYC).", "Our DFT code, HSE06 single point with band energies (52 atoms, 18 k-points, bands at 1 k-point): 7.7 min on 32 vCPUs (AMD EPYC).", "Our DFT code, r²SCAN single point with band energies (52 atoms, 24 k-points, bands at 4 k-points): 16 s on 16 vCPUs (AMD EPYC).", "Our DFT code, r²SCAN DFPT Γ-point phonons, permittivity and Born charges with their ground state (52 atoms, 24 k-points, further k-points of its own for the field's response): 6.4 min on 16 vCPUs (AMD EPYC).", "pydefect, finite-size charge corrections, 88 runs: 2 to 8 s each on 4 vCPUs, summing to 3.8 min.", "Its runs, timed or not, include those on the perfect crystal, and any on an element, but not those behind its hull of competing phases."]}}